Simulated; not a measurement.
{"formula": "Sr8MgIn2", "space_group": "Immm", "property": "Bader charges", "method": {"name": "r²SCAN, with Bader's analysis of the density", "program": "our DFT code", "known_error": "In our tests on over 100 crystals, our DFT code's and VASP's mean charges of an element differed by 0.01 e in the median, and by about 0.3 e at most, in perchlorates, where our DFT code's match a calculation with all the electrons."}, "notes": ["Sites are numbered by element in the order of the structure's list, and are given only where an element's atoms differ by 0.05 e or more.", "A Bader charge is not an oxidation state: in a salt it's usually smaller, and in an alloy it also counts how the atoms share the space.", "Our own script averages the atoms' charges, and gives any maximum of the density on a bond between two like atoms of a non-metal or metalloid to those atoms.", "Electrons between the atoms, as in an electride, count as an atom's unless the density has a maximum there."], "caution": "The crystal's structure or ground state is in some doubt; see the notes after the results.", "structure": {"cell": {"a": 5.764, "b": 9.74, "c": 16.409}, "sites": [["Sr", "4g", 0, 0.3226, 0], ["Sr", "4i", 0, 0, 0.1395], ["Sr", "8l", 0, 0.2103, 0.3395], ["Mg", "2b", 0, 0.5, 0.5], ["In", "4j", 0.5, 0, 0.3029]], "relaxed_in": "r²SCAN", "starting_structure": "a calculated one from the Alexandria database"}, "values": {"mean_charges_e": {"Sr": 1.0, "Mg": -2.31, "In": -2.86}, "charges_of_unlike_sites_e": {"Sr1": 0.87, "Sr2": 0.9, "Sr3": 1.12}, "mean_basin_volumes_Å3": {"Sr": 29.6, "Mg": 73.6, "In": 75.0}}, "ground_state": {"method": "r²SCAN", "program": "our DFT code", "energy_above_hull_meV_per_atom": 72, "magnetic_order": "ferromagnetic"}, "notes_on_the_results": {"notes": ["The remaining notes are on the crystal's structure and ground state.", "DFT often gives a metal weak moments that the real one lacks, so this one's may not be real."]}, "run_times": {"this_property": ["Our DFT code, r²SCAN single point with Bader charges (11 atoms, 225 k-points, spin-polarised): 74 s on 16 vCPUs (AMD EPYC)."]}}